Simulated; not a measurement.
{"formula": "CuMn5(PO4)4", "space_group": "P2_1", "property": "refractive index and optical absorption", "method": {"name": "r²SCAN+U by independent particles, moved to HSE06's gap, without excitons, local fields, phonons or spin–orbit coupling", "program": "dft", "known_error": "We have no test on magnets, and in our tests on 54 other crystals with direct gaps over 1.2 eV, it missed the refractive index measured below the gap by 3% on average."}, "notes": ["HSE06 can hold up moments and open a false gap in a compound that is really a metal, as many with one d electron or a mixed valence are.", "The onsets share the error of HSE06's gap. In our tests on 44 magnetic insulators of 3d metals, HSE06 missed the measured gap, mostly an edge of absorption, by 0.7 eV on average, and was usually too wide.", "Coordinates of k are in the reciprocal axes of the conventional cell.", "The remaining notes are on the crystal's structure and ground state.", "r²SCAN binds monovalent Cu in oxides too weakly against divalent Cu and the metal, by about 0.1 eV for each Cu atom in our test against measurement. So it makes Cu₂O unstable against CuO and Cu, though the real one is stable.", "r²SCAN+U can choose the wrong magnetic order, or give one to a crystal that really has none."], "caution": "Some of these results are doubtful; see the notes after them.", "structure": {"cell": {"a": 6.092, "b": 11.708, "c": 8.841, "beta": 99.01}, "sites": [["Cu", "2a", 0.0818, 0.0045, 0.1971], ["Mn", "2a", 0.0882, 0.3555, 0.4523], ["Mn", "2a", 0.124, 0.6528, 0.1271], ["Mn", "2a", 0.3778, 0.2625, 0.8799], ["Mn", "2a", 0.4126, 0.5781, 0.5591], ["Mn", "2a", 0.4259, 0.8954, 0.7622], ["P", "2a", 0.047, 0.3735, 0.1124], ["P", "2a", 0.1406, 0.1085, 0.5892], ["P", "2a", 0.3614, 0.8236, 0.4051], ["P", "2a", 0.4363, 0.5347, 0.894], ["O", "2a", -0.0016, 0.4926, 0.0336], ["O", "2a", 0.0773, 0.284, 0.9904], ["O", "2a", 0.0741, 0.5359, 0.4335], ["O", "2a", 0.1284, 0.1805, 0.7352], ["O", "2a", 0.1349, 0.8371, 0.7972], ["O", "2a", 0.1461, 0.8966, 0.373], ["O", "2a", 0.1562, 0.1845, 0.452], ["O", "2a", 0.2211, 0.5291, 0.7759], ["O", "2a", 0.252, 0.3831, 0.2364], ["O", "2a", 0.3545, 0.0351, 0.6172], ["O", "2a", 0.3489, 0.7554, 0.5523], ["O", "2a", 0.3723, 0.7434, 0.2676], ["O", "2a", 0.3795, 0.0634, 0.2035], ["O", "2a", 0.4187, 0.63, 0.0118], ["O", "2a", 0.4259, 0.3963, 0.5738], ["O", "2a", 0.486, 0.4203, 0.9782]], "relaxed_in": "r²SCAN+U (U = 1.7 eV on Mn)", "starting_structure": "a calculated one from the Alexandria database"}, "values": {"refractive_index_at_long_wavelengths": 1.73, "electronic_permittivity": 3.01, "refractive_index_at_589_nm": 1.84, "refractive_index_at_589_nm_by_polarisation": {"along b": 1.76, "at 40° from c": 1.85, "at 31° from a": 1.92}, "birefringence_at_long_wavelengths": 0.073, "birefringence_at_589_nm": 0.157, "abbe_number": null, "onset_of_direct_absorption_at_1_per_μm_eV": 2.24, "onset_above_band_gap_eV": 0.18, "onset_of_direct_absorption_at_10_per_μm_eV": 6.92, "direct_absorption_at_589_nm_per_μm": 0, "efficiency_of_an_ideal_solar_cell_0.5_μm_thick_by_direct_absorption_percent": 15.5}, "ground_state": {"method": "r²SCAN+U", "program": "dft", "energy_above_hull_meV_per_atom": 17, "magnetic_order": "antiferromagnetic", "kind_of_order_is_decided_in_this_method": false}, "notes_on_the_results": {"notes": ["Every transition is moved up by 1.69 eV, which makes the least direct gap 2.24 eV, as in HSE06. The band gap in HSE06 is 2.06 eV, and without phonons nothing is absorbed between the two.", "The transition across r²SCAN+U's least direct gap, at the zone-boundary point k = (0, 0, 0.5), is weak: its Kane energy 2|p|²/m is 0.01 eV, as a mean over polarisations. No transition at that point up to 3.0 eV higher has a mean Kane energy of 1 eV.", "The polarisations' onsets lie close together: their spread, from where one reaches 1 per μm to where all do, is 0.01 eV.", "Up to 9 eV, the mean ε₂, smoothed by 0.1 eV, has a peak of 0.50 at 2.4 eV.", "The mean index doesn't rise from 656 nm to 486, where it is 1.79 and 1.78, so it has no Abbe number.", "Sunlight (AM1.5G) offers 13.4 mA/cm² above the band gap of 2.06 eV, of which a film 500 nm thick on a mirror, with no reflection at its front, absorbs 9.6 by direct transitions. With only the radiative loss of a perfect absorber with that gap, a film's efficiency would be 15.5%. That is as uncertain as the absorption near the edge.", "The shift exceeds the gap that it corrects, so the strength of the absorption near the edge is uncertain. Where that absorption is strong, the index is uncertain too, even at long wavelengths. In a magnet one shift for all transitions is crude, and those within an ion's own shell, which colour many such crystals, are missing.", "The remaining notes are on the crystal's structure and ground state.", "The magnetic order is undecided, since the lowest states are too close to rank with confidence.", "The crystal has moments on Cu, which has no U, and in our tests on such compounds the gap in r²SCAN+U was typically a third of HSE06's."]}, "run_times": {"this_property": ["HSE06 single point with band energies (52 atoms, 12 k-points, bands at 6 k-points, spin-polarised): 2.1 min on 32 vCPUs (Intel Xeon).", "r²SCAN+U single point with independent-particle optics (52 atoms, 60 k-points, 30-point k-mesh for the optics, 400 bands, k·p interpolation between the k-points, spin-polarised): 4.6 min on 16 vCPUs (AMD EPYC).", "r²SCAN+U single point with independent-particle optics (52 atoms, 60 k-points, 1 k-point for the optics, 114 empty bands, spin-polarised): 13 min on 16 vCPUs (Intel Xeon).", "Together these used 5.8 vCPU-hours."]}}